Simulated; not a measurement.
{"formula": "Mg2Sn", "space_group": "Fm-3m", "property": "point defect", "of": {"defect": "Mg vacancy"}, "method": {"name": "r²SCAN supercell at one k-point, searched from several starting structures in PBEsol, corrected for its size, and set against HSE06's band edges", "program": "VASP 6.6.1, with our DFT code for the band edges and the permittivity, and pydefect 0.10.1 for the correction"}, "notes": ["Charges from +2 to −2 were calculated, in a supercell of 48 atoms whose images lie 11.7 Å apart. There, at one mean-value k-point, away from Γ, VASP relaxed twelve defect structures with PBEsol, and then, with r²SCAN, the best at each charge that the defect held. A relaxation stops, often at its first step in the second functional, once it is predicted to gain under 4 meV more in the first or 8 meV in the second, and that gain is counted. One that runs out of steps may have up to 50 meV left. The size correction (after Kumagai and Oba) uses a static permittivity of 22.", "Aligned by the mean electrostatic potential, HSE06's valence-band top lies 0.12 eV below r²SCAN's, and its conduction-band bottom 0.10 eV below r²SCAN's, whose gap is 0.17 eV with the supercell's settings. Unless it is said below, a deep level stays put while those edges move, so its depth changes by that edge's shift.", "At a charge of 0 or above, the vacancy's holes can bond the anions around it in many ways. So further starting structures brought those anions together, or moved one towards the empty site. The most promising new structures, if any, were also relaxed in r²SCAN, and count where it finds them clearly lower. A still lower one isn't ruled out.", "The values leave out spin–orbit coupling.", "The remaining notes are on the crystal's structure and ground state.", "With spin–orbit coupling a gap in r²SCAN is usually too narrow, so it needn't be nearer the real one than the gap without."], "caution": "Some of these results are doubtful; see the notes after them.", "values": {"host_band_gap_eV": 0.2, "stable_charges": [0, -1, -2], "transition_levels": [{"charges": "0/-1", "above_valence_band_eV": 0.01, "below_conduction_band_eV": 0.18, "kind": "shallow acceptor"}, {"charges": "-1/-2", "above_valence_band_eV": 0.06, "below_conduction_band_eV": 0.14, "kind": "shallow acceptor"}], "formation_energy_with_fermi_level_at_valence_band_top_eV": {"0": 1.15, "-1": 1.16, "-2": 1.22}, "formation_energy_with_fermi_level_in_mid_gap_eV": 1.02, "growth_for_these_energies": {"favours_the_defect": "most", "chemical_potentials_from_elements_at_0_K_eV": {"Mg": -0.39}, "in_equilibrium_with": ["elemental Sn"]}, "opposite_growth": {"chemical_potentials_from_elements_at_0_K_eV": {"Mg": 0.0}, "in_equilibrium_with": ["elemental Mg"], "adds_to_formation_energy_eV": 0.39}}, "structure": {"cell": {"a": 6.76}, "sites": [["Mg", "8c", 0.25, 0.25, 0.25], ["Sn", "4a", 0, 0, 0]], "relaxed_in": "r²SCAN", "starting_structure": "a measured one from the Crystallography Open Database"}, "ground_state": {"method": "r²SCAN", "program": "our DFT code", "energy_above_hull_meV_per_atom": 0, "magnetic_order": "none"}, "notes_on_the_results": {"notes": ["The level (0/−1) is shallow: no deeper state of its hole was found by a search that began in PBEsol, and a hydrogen-like model with a calculated band mass of 0.5 free-electron masses binds it by roughly 0.014 eV. The level (−1/−2) is shallow: no deeper state of its hole was found by a search that began in PBEsol, and a hydrogen-like model with a calculated band mass of 0.5 free-electron masses binds it by roughly 0.056 eV.", "At a charge of −2, its 4 nearest Sn (at first 2.93 Å away) move about 0.05 Å outwards, and its 6 nearest Mg (at first 3.38 Å away) move about 0.15 Å inwards.", "With the Fermi level at the valence-band top, the formation energy is 3.19 eV at a charge of +2 and 3.10 eV at +1. By these runs those charges are never stable, and in a larger cell the defect may not keep them.", "The remaining notes are on the crystal's structure and ground state.", "In r²SCAN, a gap as narrow as this crystal's is often half the real one, or less."], "on_the_method": {"known_error": "This sort of defect wasn't checked systematically, but donors' levels deeper than 0.1 eV were 0.4 eV from measured ones on average, and anion vacancies' 0.6 eV; formation energies were 0.5 eV off for Schottky and Frenkel pairs, nearly all in halides, and a like calculation of neutral oxygen vacancies was 0.8 eV off."}}, "run_times": {"this_property": ["Our DFT code, r²SCAN single point (3 atoms, 5×5×5 k-mesh): 3 s on 4 vCPUs (Intel Xeon 6975P-C).", "Our DFT code, HSE06 single point with band energies (3 atoms, 6×6×6 k-mesh, bands at 2 k-points): 15 s on 16 vCPUs (Intel Xeon).", "Our DFT code, r²SCAN single point with band energies (3 atoms, 6×6×6 k-mesh, bands at 4 k-points): 3 s on 4 vCPUs (AMD EPYC).", "Our DFT code, r²SCAN DFPT Γ-point phonons, permittivity and Born charges with their ground state (3 atoms, 6×6×6 k-mesh, 9×9×9 k-mesh for the density and further k-points of its own for the field's response): 38 s on 4 vCPUs (AMD EPYC).", "pydefect, finite-size charge corrections, 11 runs: 2 to 3 s each on 4 vCPUs (AMD EPYC), summing to 25 s.", "Its runs, timed or not, include those on the perfect crystal, and any on an element, but not those behind its hull of competing phases."]}}